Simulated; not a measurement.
{"formula": "In2AlAsSe3", "space_group": "Cm", "property": "effective masses", "method": {"name": "r²SCAN+rVV10 without spin–orbit coupling or phonons, as the bare bands' conductivity masses, averaged over each edge's carriers at 300 K", "program": "The DFT code and BoltzTraP2 26.3.1", "known_error": "In our tests against HSE06 with spin–orbit coupling, r²SCAN's mean masses were 8% off for the electrons of 12 semiconductors and 13% off for the holes of nine, which were mostly too light."}, "notes": ["A carrier's mass is the harmonic mean over directions.", "The distance to the next band is the least at one k-point, among the states within 0.1 eV of the edge.", "Coordinates of k are in the reciprocal axes of the conventional cell."], "caution": "The crystal's structure or ground state is in some doubt; see the notes after the results.", "values": {"electron_mass_mₑ": 0.16, "electron_masses_by_direction_mₑ": {"along b": 0.13, "at 4° from the normal to the ab plane": 0.14, "at 4° from a": 0.22}, "electron_density_of_states_mass_mₑ": 0.15, "effective_density_of_conduction_states_at_300_K_per_cm3": 1.5e+18, "conduction_bottom_at": "Γ", "distance_to_the_next_conduction_band_eV": 0.69, "hole_mass_mₑ": 0.87, "hole_masses_by_direction_mₑ": {"along b": 0.34, "at 2° from c": 2.7, "at 2° from the normal to the bc plane": 9.8}, "hole_density_of_states_mass_mₑ": 2.8, "effective_density_of_valence_states_at_300_K_per_cm3": 1.2e+20, "valence_top_at": "near k = (0.67, 0, −0.08)", "distance_to_the_next_valence_band_eV": 0.58}, "structure": {"cell": {"a": 13.566, "b": 4.05, "c": 7.021, "beta": 99.1}, "sites": [["In", "2a", 0, 0, 0], ["In", "2a", 0.2593, 0, 0.727], ["Al", "2a", 0.4927, 0, 0.4939], ["As", "2a", 0.0625, 0, 0.6678], ["Se", "2a", 0.3204, 0, 0.4061], ["Se", "2a", 0.5778, 0, 0.211], ["Se", "2a", 0.8061, 0, 0.9679]], "relaxed_in": "r²SCAN+rVV10", "starting_structure": "a calculated one, made by putting other elements into a structure from the Materials Project or the Crystallography Open Database and relaxing it with the learned potential PET-OMat"}, "ground_state": {"method": "r²SCAN+rVV10", "program": "dft", "energy_above_hull_meV_per_atom": 34, "magnetic_order": "none"}, "notes_on_the_results": {"notes": ["The remaining notes are on the crystal's structure and ground state.", "At its size, the gap in r²SCAN+rVV10 is typically 20 to 40% too narrow, by our tests, and can be under half the real one."]}, "run_times": {"this_property": ["r²SCAN+rVV10 single point with band energies, 5 runs (7 atoms, 128 k-points): from 11 s (bands at 80 k-points) to 18 s (bands at 320 k-points) on 16 vCPUs (AMD EPYC), summing to 75 s.", "r²SCAN+rVV10 single point with band energies, 2 runs (7 atoms, 128 k-points): 16 s (bands at 1 k-point) and 18 s (bands at 5 k-points) on 4 vCPUs (AMD EPYC).", "BoltzTraP2, band interpolation and Boltzmann transport (7 atoms, 2 bands, 544 irreducible k-points): 27 s on 4 vCPUs (AMD EPYC).", "Together these used 24 vCPU-minutes."]}}